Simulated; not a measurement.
{"formula": "NaF", "space_group": "Fm-3m", "property": "relaxed structure and ground state", "method": {"name": "r²SCANh", "program": "dft", "in_general": "The crystal is relaxed with density functional theory in a plane-wave PAW code, using r²SCANh, a hybrid of r²SCAN with a tenth of exact exchange, with spin. DFT starts from a learned potential's guess (PET-MAD or PET-OMat) where that lies near the starting structure, and from the starting structure too where the guess goes far. A few collinear magnetic orders are tried wherever a moment survives, and the relaxation keeps the starting symmetry unless such an order lowers it. All this is at 0 K, for perfectly ordered crystals, without zero-point energy, spin–orbit coupling, a Hubbard U or long-range dispersion forces. Here r²SCAN relaxes each crystal first and searches its magnetic orders. r²SCANh then relaxes it again on a coarser k-mesh, and its energy is corrected to the usual mesh by the change that r²SCAN shows between the two. That leaves an error of about 2 meV per atom in an insulator, and up to 20 in a metal. Where both functionals give a crystal no moments and a gap of over 0.15 eV, and r²SCAN shows that the coarser mesh displaces its structure, that is corrected in the same way."}, "values": {"volume_Å3_per_atom": 12.03, "density_g_per_cm3": 2.9, "formation_energy_eV_per_atom": -2.974, "band_gap_eV": 8.38, "least_direct_gap_eV": 8.38, "magnetic_order": "none"}, "structure": {"cell": {"a": 4.582}, "sites": [["Na", "4a", 0, 0, 0], ["F", "4b", 0.5, 0.5, 0.5]], "relaxed_in": "r²SCANh", "starting_structure": "a measured one from the Crystallography Open Database", "before_relaxation": {"space_group": "Fm-3m", "cell": {"a": 4.634}, "sites": [["Na", "4a", 0, 0, 0], ["F", "4b", 0.5, 0.5, 0.5]]}}, "measured": ["Measured at 303 K: a = 4.634 Å (Deshpande, Acta Crystallographica, 1961; COD 9007457). The relaxed volume is 3.3% smaller."], "notes_on_the_results": {"notes": ["Relaxed NaF: space group Fm-3m, 2 atoms in the primitive cell, 12.03 Å³ per atom, 2.90 g/cm³", "Neighbours: Na has 6 F at 2.29 Å [NaF₆ octahedron]. F has 6 Na at 2.29 Å. The shortest Na–Na distance is 3.24 Å.", "Formation energy: −2.974 eV per atom, from bcc Na (space group Im-3m) and F₂ molecules.", "Magnetism: no moments.", "r²SCAN had relaxed the crystal to 12.12 Å³ per atom.", "Band gap (r²SCANh): 8.38 eV, direct, at Γ. On this structure r²SCAN's gap is 7.33 eV, and direct."]}, "run_times": {"this_calculation": ["r²SCAN single point, 4 runs (2 atoms): from 1 s to 3 s (both of those: 12×12×12 k-mesh) on 4 vCPUs (Intel Xeon), summing to 8 s.", "r²SCAN relaxation (2 atoms, 7×7×7 k-mesh, 4 steps): 2 s on 4 vCPUs (Intel Xeon).", "r²SCANh relaxation (2 atoms, 5×5×5 k-mesh, 4 steps): 11 s on 16 vCPUs (Intel Xeon).", "r²SCAN single point with band energies, 2 runs (2 atoms, 7×7×7 k-mesh): 1 s (bands at 96 k-points) and 1 s (bands at 2 k-points) on 4 vCPUs (Intel Xeon).", "r²SCANh single point (2 atoms, 6×6×6 k-mesh): 2 s on 16 vCPUs (Intel Xeon).", "Together these used 4.3 vCPU-minutes."]}}